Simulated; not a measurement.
{"formula": "Sc3Cu2Zn4", "space_group": "C2/m", "property": "electric field gradients and quadrupole couplings", "method": {"name": "r²SCAN", "program": "dft", "known_error": "In our tests on 74 crystals, 83 quadrupole couplings of various elements lay typically 10% from the measured ones, and within 25% four times in five, though small ones can be far off."}, "notes": ["The gradients are for atoms at rest. Vzz is the tensor's principal value of largest size. A coupling is the size of eQVzz/h, for the isotope's tabulated quadrupole moment Q (Stone, IAEA, INDC(NDS)-0833, 2021). A site's number counts its element's sites in the structure's order."], "caution": "Some of these results are doubtful; see the notes after them.", "values": {"sites": {"Sc1": {"Vzz_1e21_V_per_m2": 1.44, "asymmetry": 0.57, "isotope": "45Sc", "quadrupole_coupling_size_MHz": 7.68, "highest_NQR_line_MHz": 1.59}, "Sc2": {"Vzz_1e21_V_per_m2": -1.84, "asymmetry": 0.11, "isotope": "45Sc", "quadrupole_coupling_size_MHz": 9.78, "highest_NQR_line_MHz": 2.09}, "Cu": {"Vzz_1e21_V_per_m2": 6.35, "asymmetry": 0.2, "Vzz_axis": "at 87° to its shortest bond (to Zn)", "isotope": "63Cu", "quadrupole_coupling_size_MHz": 33.8, "highest_NQR_line_MHz": 17.0}, "Zn1": {"Vzz_1e21_V_per_m2": 9.69, "asymmetry": 0.02, "isotope": "67Zn", "quadrupole_coupling_size_MHz": 28.6, "highest_NQR_line_MHz": 8.57}, "Zn2": {"Vzz_1e21_V_per_m2": 7.01, "asymmetry": 0.17, "isotope": "67Zn", "quadrupole_coupling_size_MHz": 20.7, "highest_NQR_line_MHz": 6.17}}}, "structure": {"cell": {"a": 9.754, "b": 4.282, "c": 7.975, "beta": 117.27}, "sites": [["Sc", "2a", 0, 0, 0], ["Sc", "4i", 0.3232, 0, 0.3509], ["Cu", "4i", 0.411, 0, 0.7417], ["Zn", "4i", 0.0352, 0, 0.3701], ["Zn", "4i", 0.2831, 0, 0.9475]], "relaxed_in": "r²SCAN", "starting_structure": "a calculated one from the Alexandria database"}, "ground_state": {"method": "r²SCAN", "program": "dft", "energy_above_hull_meV_per_atom": 17, "magnetic_order": "none"}, "notes_on_the_results": {"notes": ["By Löwdin's projections, Cu's d orbitals hold 9.72 electrons, and dxy + dx²−y² − (dxz + dyz)/2 − dz² is −0.02, with z along the axis of Vzz. These counts move charge from anions to cations, so they compare only between sites with like neighbours, and to about 0.03 electron. A positive imbalance makes Vzz more positive, but uneven p orbitals, which aren't counted, often outweigh it.", "At Sc1, Sc2, Zn1 and Zn2, a coarser mesh of k-points may change the gradient by up to a quarter, or by 0.04 × 10²¹ V/m² where it is small."]}, "run_times": {"this_property": ["r²SCAN single point with electric field gradients, 2 runs (9 atoms): 33 s (1,536 k-points) and 45 s (2,880 k-points) on 16 vCPUs (AMD EPYC).", "r²SCAN single point (9 atoms, 675 k-points): 20 s on 16 vCPUs (AMD EPYC).", "Together these used 26 vCPU-minutes."]}}